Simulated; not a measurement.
{"formula": "BaCuScSe3", "space_group": "Cmcm", "property": "Seebeck coefficient against doping and temperature", "of": {"carriers": "holes"}, "method": {"name": "Boltzmann equation at a constant relaxation time, on HSE06's bands with spin–orbit coupling, as our own script fitted them to its levels and r²SCAN's", "program": "The DFT code and BoltzTraP2 26.3.1", "known_error": "In our tests on 16 doped crystals with gaps under 1 eV in r²SCAN, it missed 66 measured coefficients by 20 μV/K in the median, and nine in ten by under 70. Our checks add no k-points between the lines that a note describes, so a value can occasionally be off by several times what they show, above all where many bands cross near an edge, as in a supercell."}, "notes": ["Each mass is that of one parabolic band with as many holes and the same conductivity or Seebeck coefficient.", "The values without an axis are for grains of all orientations side by side.", "While one sign of carrier conducts, the coefficient depends on how the relaxation time changes with energy, and not on its length. The second set of values has scattering in proportion to the density of states, which in doped crystals missed measurements by more, nearly always falling short, and sometimes had the wrong sign.", "Doping only moves the Fermi level in the static crystal's bands, which is crude at 10²¹ per cm³. Phonon drag and polarons are left out, and whether the crystal can be so doped or so heated isn't calculated.", "The remaining notes are on the crystal's structure and ground state.", "r²SCAN puts Cu's and Ag's filled d levels too high, so such a compound's gap is typically 0.6 to 1.1 eV too narrow, and can close."], "structure": {"cell": {"a": 4.061, "b": 13.928, "c": 10.247}, "sites": [["Ba", "4c", 0, 0.2525, 0.25], ["Cu", "4c", 0, 0.5329, 0.25], ["Sc", "4a", 0, 0, 0], ["Se", "4c", 0, 0.9345, 0.25], ["Se", "8f", 0, 0.3709, 0.5532]], "relaxed_in": "r²SCAN", "starting_structure": "a calculated one, made by putting other elements into a structure from the Materials Project or the Crystallography Open Database and relaxing it with the learned potential PET-OMat"}, "values": {"net_doping_per_cm3": [1e+18, 1e+19, 1e+20, 1e+21], "seebeck_coefficient_microvolt_per_K": {"300 K": [407, 219, 91, 33], "600 K": [531, 337, 173, 66], "900 K": [610, 414, 233, 94]}, "seebeck_coefficient_with_scattering_by_density_of_states_microvolt_per_K": {"300 K": [344, 156, 30, 10], "600 K": [442, 248, 85, 18], "900 K": [510, 314, 136, 30]}, "seebeck_coefficient_by_axis_microvolt_per_K": {"a": {"300 K": [401, 212, 81, 36], "600 K": [519, 325, 162, 69], "900 K": [601, 405, 226, 100]}, "b": {"300 K": [419, 231, 101, 22], "600 K": [540, 346, 174, 53], "900 K": [608, 412, 226, 85]}, "c": {"300 K": [412, 224, 100, 34], "600 K": [544, 350, 186, 66], "900 K": [624, 427, 244, 92]}}, "conductivity_over_relaxation_time_1e18_per_ohm_m_s": {"300 K": [0.055, 0.52, 4.0, 29], "600 K": [0.043, 0.42, 3.8, 28], "900 K": [0.037, 0.37, 3.4, 26]}, "conductivity_over_relaxation_time_by_axis_1e18_per_ohm_m_s": {"a": {"300 K": [0.089, 0.84, 6.0, 39], "600 K": [0.066, 0.64, 5.4, 37], "900 K": [0.053, 0.52, 4.8, 36]}, "b": {"300 K": [0.023, 0.22, 2.0, 12], "600 K": [0.02, 0.2, 1.9, 12], "900 K": [0.018, 0.17, 1.6, 11]}, "c": {"300 K": [0.052, 0.5, 4.1, 37], "600 K": [0.044, 0.43, 4.1, 35], "900 K": [0.04, 0.4, 3.8, 32]}}, "undoped_seebeck_coefficient_microvolt_per_K": {"600 K": -50, "900 K": -80}, "undoped_seebeck_coefficient_with_scattering_by_density_of_states_microvolt_per_K": {"600 K": -9, "900 K": -141}, "undoped_seebeck_coefficient_by_axis_microvolt_per_K": {"a": {"600 K": -160, "900 K": -198}, "b": {"600 K": -286, "900 K": -224}, "c": {"600 K": 355, "900 K": 271}}, "undoped_conductivity_over_relaxation_time_1e18_per_ohm_m_s": {"600 K": 5.6e-06, "900 K": 0.00089}, "undoped_conductivity_over_relaxation_time_by_axis_1e18_per_ohm_m_s": {"a": {"600 K": 9.1e-06, "900 K": 0.0015}, "b": {"600 K": 3.2e-06, "900 K": 0.00051}, "c": {"600 K": 4.3e-06, "900 K": 0.0007}}, "undoped_carriers_of_each_sign_per_cm3": {"600 K": 62000000000000.0, "900 K": 1.1e+16}, "fermi_level_below_the_valence_band_top_eV": {"300 K": [-0.06, 0.01, 0.12, 0.37], "600 K": [-0.18, -0.06, 0.09, 0.35], "900 K": [-0.34, -0.16, 0.04, 0.33]}, "conductivity_mass_in_electron_masses": {"300 K": [0.52, 0.54, 0.7, 0.96], "600 K": [0.65, 0.66, 0.75, 1.0], "900 K": [0.77, 0.77, 0.82, 1.1]}, "seebeck_mass_in_electron_masses": {"300 K": [0.51, 0.52, 0.69, 1.1], "600 K": [0.67, 0.68, 0.81, 1.1], "900 K": [0.83, 0.83, 0.91, 1.1]}, "highest_power_factor_over_relaxation_time_1e10_W_per_m_K2_s": {"300 K": 4.5, "600 K": 14, "900 K": 26}, "doping_at_that_power_factor_per_cm3": {"300 K": 4e+20, "600 K": 4e+20, "900 K": 5e+20}, "seebeck_coefficient_at_that_power_factor_microvolt_per_K": {"300 K": 59, "600 K": 104, "900 K": 131}, "with_a_coefficient_of_at_least_100_microvolt_per_K": {"highest_power_factor_over_relaxation_time_1e10_W_per_m_K2_s": {"300 K": 3.2}, "doping_at_that_power_factor_per_cm3": {"300 K": 7e+19}, "seebeck_coefficient_at_that_power_factor_microvolt_per_K": {"300 K": 101}}, "gap_of_these_bands_eV": 1.37}, "ground_state": {"method": "r²SCAN", "program": "dft", "energy_above_hull_meV_per_atom": 0, "magnetic_order": "none"}, "notes_on_the_results": {"notes": ["The bands are r²SCAN's, corrected by a fit to HSE06's own levels at 39 k-points. Near the edges the fit misses a point that is left out of it by about 3 meV, on average.", "The bands have a gap of 1.37 eV, against a gap of 0.82 eV in r²SCAN with spin–orbit coupling.", "Within 0.3 eV of their top, the valence bands have maxima at Γ (one valley) and at Γ (one valley, 0.15 eV lower).", "The sums count the calculated bands' states within 1.2 eV of the band edges, with BoltzTraP2's limit on the Fermi function's argument (fd._FD_XMAX) set to 60. For the second set, our script finds the mean squared velocity at each energy in bins of 0.005 meV, on up to eight randomly shifted k-meshes.", "BoltzTraP2 interpolated the bands from 343 k-points that symmetry leaves distinct, and misses further points near the edges by about 1 meV. The crystal's lattice planes lie up to 10.2 Å apart, so each k-point near a band edge was put on a line of 12 across the zone, at right angles to those planes. As a check, the sums were repeated with lines of half as many, and with a Fourier series that is smoother from one line to the next, each time with other random shifts. That changes the given tables of Seebeck coefficients and conductivities by 3% or less, with a coefficient's size taken as at least 86 μV/K and at most 500.", "The undoped values hang on the gap, and the coefficient above all on the assumption that electrons and holes have the same relaxation time. At 600 and 900 K they hold only for a perfect crystal, since a real one's defects can outnumber so few carriers. At 300 K so few carriers cross the gap that they aren't given.", "The highest power factor is sought among the dopings of 10¹⁷ to 10²¹ per cm³ that give the coefficient the carriers' own sign, and leave the Fermi level within 0.5 eV of the gap. At 300 K its coefficient is under 100 μV/K in size, so the carriers' own conduction of heat would leave a poor thermoelectric."]}, "run_times": {"this_property": ["r²SCAN+SOC single point with band energies, 5 runs (12 atoms, 80 k-points): from 23 s (bands at 9 k-points) to 46 s (bands at 79 k-points) on 16 vCPUs (AMD EPYC), summing to 3.0 min.", "Gaussian-process model of a hybrid's correction to the bands, 3 runs: 1 to 2 s each on 4 vCPUs (AMD EPYC), summing to 4 s.", "HSE06+SOC single point with band energies, 4 runs (12 atoms, 20 k-points, light settings): from 68 s (bands at 6 k-points) to 72 s (bands at 9 k-points) on 32 vCPUs (AMD EPYC), summing to 4.7 min.", "r²SCAN+SOC single point with band energies, 3 runs (12 atoms, 80 k-points): from 46 s (bands at 63 k-points) to 50 s (bands at 62 k-points) on 16 vCPUs (Intel Xeon), summing to 2.4 min.", "BoltzTraP2, band interpolation and Boltzmann transport, 3 runs (12 atoms, 8 bands): from 7 s to 10 s (both of those: 343 irreducible k-points) on 4 vCPUs (AMD EPYC), summing to 25 s.", "BoltzTraP2, band interpolation and search for valleys (12 atoms, 8 bands, 161 irreducible k-points): 3 s on 4 vCPUs (AMD EPYC).", "Together these used 4.0 vCPU-hours."]}}